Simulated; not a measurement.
{"formula": "GeSeBr", "space_group": "C2/m", "property": "electric field gradients and quadrupole couplings", "method": {"name": "r²SCAN+rVV10", "program": "dft", "known_error": "In our tests on 74 crystals, 83 quadrupole couplings of various elements lay typically 10% from the measured ones, and within 25% four times in five, though small ones can be far off."}, "notes": ["The gradients are for atoms at rest. Vzz is the tensor's principal value of largest size. A coupling is the size of eQVzz/h, for the isotope's tabulated quadrupole moment Q (Stone, IAEA, INDC(NDS)-0833, 2021).", "The remaining notes are on the crystal's structure and ground state.", "The gap in r²SCAN+rVV10 is typically 20 to 30% too narrow, by our tests."], "values": {"sites": {"Ge": {"Vzz_1e21_V_per_m2": -5.58, "asymmetry": 0.49, "isotope": "73Ge", "quadrupole_coupling_size_MHz": 26.4, "highest_NQR_line_MHz": 4.32}, "Se": {"Vzz_1e21_V_per_m2": -43.1, "asymmetry": 0.37}, "Br": {"Vzz_1e21_V_per_m2": 54.5, "asymmetry": 0.06, "Vzz_axis": "towards a neighbouring Ge", "isotope": "79Br", "quadrupole_coupling_size_MHz": 407, "highest_NQR_line_MHz": 204}}}, "structure": {"cell": {"a": 13.82, "b": 3.645, "c": 9.972, "beta": 131.61}, "sites": [["Ge", "4i", 0.0908, 0, 0.1619], ["Se", "4i", 0.4173, 0, 0.6938], ["Br", "4i", 0.2755, 0, 0.2021]], "relaxed_in": "r²SCAN+rVV10", "starting_structure": "a calculated one from the Alexandria database"}, "ground_state": {"method": "r²SCAN+rVV10", "program": "dft", "energy_above_hull_meV_per_atom": 22, "magnetic_order": "none"}, "notes_on_the_results": {"notes": ["By Löwdin's projections, Br's p orbital along the axis of Vzz holds 1.42 electrons, and the two across it 1.91 each on average. These counts move charge from anions to cations, so they compare only between sites with like neighbours, and to about 0.03 electron. In our tests such counts followed large changes of a gradient, but not always those of about 10%."]}, "run_times": {"this_property": ["r²SCAN+rVV10 single point with electric field gradients (6 atoms, 240 k-points): 28 s on 4 vCPUs (Intel Xeon).", "r²SCAN+rVV10 single point (6 atoms, 240 k-points): 36 s on 4 vCPUs (Intel Xeon).", "Together these used 4.3 vCPU-minutes."]}}